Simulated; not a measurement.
{"formula": "NaLi2PO4", "space_group": "Pnma", "property": "Seebeck coefficient against doping and temperature", "of": {"carriers": "electrons"}, "method": {"name": "Boltzmann equation at a constant relaxation time, on HSE06's bands with spin–orbit coupling, as our own script fitted them to its levels and r²SCAN's", "program": "The DFT code and BoltzTraP2 26.3.1", "known_error": "In our only tests with gaps over 1 eV in r²SCAN, on three oxides and TiCoSb, whose gaps reach 2.2 eV, it fell short of all 14 measured coefficients, typically by a third. Our checks add no k-points between the lines that a note describes, so a value can occasionally be off by several times what they show, above all where many bands cross near an edge, as in a supercell."}, "notes": ["Each mass is that of one parabolic band with as many electrons and the same conductivity or Seebeck coefficient.", "The values without an axis are for grains of all orientations side by side.", "While one sign of carrier conducts, the coefficient depends on how the relaxation time changes with energy, and not on its length. The second set of values has scattering in proportion to the density of states, which in doped crystals missed measurements by more, nearly always falling short, and sometimes had the wrong sign.", "The highest power factor is sought among the dopings of 10¹⁷ to 10²¹ per cm³ that give the coefficient the carriers' own sign, and leave the Fermi level within 0.5 eV of the gap.", "Doping only moves the Fermi level in the static crystal's bands, which is crude at 10²¹ per cm³. Phonon drag and polarons are left out, and whether the crystal can be so doped or so heated isn't calculated.", "The remaining notes are on the crystal's structure and ground state.", "The gap in r²SCAN is typically 20 to 30% too narrow, by our tests."], "values": {"net_doping_per_cm3": [1e+18, 1e+19, 1e+20, 1e+21], "seebeck_coefficient_microvolt_per_K": {"300 K": [-420, -228, -77, null], "600 K": [-511, -315, -137, null], "900 K": [-564, -367, -181, null]}, "seebeck_coefficient_with_scattering_by_density_of_states_microvolt_per_K": {"300 K": [-376, -187, -51, null], "600 K": [-464, -269, -99, null], "900 K": [-515, -319, -137, null]}, "seebeck_coefficient_by_axis_microvolt_per_K": {"a": {"300 K": [null, null, -76, null], "600 K": [-510, -314, -136, null], "900 K": [-563, -366, -180, null]}, "b": {"300 K": [-420, -228, -77, null], "600 K": [-511, -315, -138, null], "900 K": [-565, -368, -182, null]}, "c": {"300 K": [-420, -228, -77, null], "600 K": [-511, -315, -137, null], "900 K": [-564, -367, -181, null]}}, "conductivity_over_relaxation_time_1e18_per_ohm_m_s": {"300 K": [0.049, 0.49, 4.7, null], "600 K": [0.048, 0.48, 4.6, null], "900 K": [0.046, 0.46, 4.5, null]}, "conductivity_over_relaxation_time_by_axis_1e18_per_ohm_m_s": {"a": {"300 K": [null, null, 4.5, null], "600 K": [0.046, 0.45, 4.4, null], "900 K": [0.044, 0.44, 4.3, null]}, "b": {"300 K": [0.052, 0.51, 5.0, null], "600 K": [0.05, 0.5, 4.9, null], "900 K": [0.049, 0.49, 4.8, null]}, "c": {"300 K": [0.048, 0.48, 4.7, null], "600 K": [0.047, 0.47, 4.6, null], "900 K": [0.046, 0.46, 4.5, null]}}, "fermi_level_above_the_conduction_band_bottom_eV": {"300 K": [-0.06, 0.01, 0.13, null], "600 K": [-0.18, -0.05, 0.12, null], "900 K": [-0.31, -0.13, 0.09, null]}, "conductivity_mass_in_electron_masses": {"300 K": [0.58, 0.58, 0.6, null], "600 K": [0.59, 0.59, 0.61, null], "900 K": [0.61, 0.61, 0.62, null]}, "seebeck_mass_in_electron_masses": {"300 K": [0.57, 0.57, 0.57, null], "600 K": [0.57, 0.57, 0.58, null], "900 K": [0.58, 0.58, 0.58, null]}, "highest_power_factor_over_relaxation_time_1e10_W_per_m_K2_s": {"300 K": 3.1, "600 K": 8.7, "900 K": 16}, "doping_at_that_power_factor_per_cm3": {"300 K": 4e+19, "600 K": 1e+20, "900 K": 2e+20}, "seebeck_coefficient_at_that_power_factor_microvolt_per_K": {"300 K": -130, "600 K": -132, "900 K": -136}, "gap_of_these_bands_eV": 7.25}, "structure": {"cell": {"a": 9.944, "b": 6.867, "c": 4.899}, "sites": [["Na", "4c", 0.1122, 0.25, 0.2389], ["Li", "8d", 0.1558, 0.0004, 0.7092], ["P", "4c", 0.4027, 0.25, 0.7023], ["O", "4c", 0.0562, 0.25, 0.7428], ["O", "4c", 0.3804, 0.25, 0.3888], ["O", "8d", 0.1618, 0.5657, 0.3251]], "relaxed_in": "r²SCAN", "starting_structure": "a measured one from the Crystallography Open Database"}, "ground_state": {"method": "r²SCAN", "program": "dft", "energy_above_hull_meV_per_atom": 0, "magnetic_order": "none"}, "notes_on_the_results": {"notes": ["The bands are r²SCAN's, corrected by a fit to HSE06's own levels at 38 k-points. Near the edges the fit misses a point that is left out of it by about 1 meV, on average.", "The bands have a gap of 7.25 eV, against a gap of 6.12 eV in r²SCAN with spin–orbit coupling.", "Within 0.3 eV of their bottom, the conduction bands have minima at Γ (one valley).", "The sums count the calculated bands' states within 1.2 eV of the band edges, with BoltzTraP2's limit on the Fermi function's argument (fd._FD_XMAX) set to 60. For the second set, our script finds the mean squared velocity at each energy in bins of 0.005 meV, on up to eight randomly shifted k-meshes.", "BoltzTraP2 interpolated the bands from 276 k-points that symmetry leaves distinct, and misses further points near the edges by about 2 meV. The crystal's lattice planes lie up to 9.9 Å apart, so each k-point near a band edge was put on a line of 12 across the zone, at right angles to those planes. As a check, the sums were repeated with lines of half as many, and with a Fourier series that is smoother from one line to the next, each time with other random shifts. That changes the given tables of Seebeck coefficients and conductivities by 4% or less, with a coefficient's size taken as at least 86 μV/K and at most 500. Any that it changes by over 5%, or doesn't give, is null, as is an axis's coefficient wherever its conductivity is. So is any mass or power factor that rests on one, or itself changes by over 10%, or whose best doping isn't settled.", "A Seebeck coefficient is also null where the Fermi level would lie over 0.5 eV beyond the gap, which wasn't calculated."]}, "run_times": {"this_property": ["r²SCAN+SOC single point with band energies, 4 runs (32 atoms, 36 k-points): from 13 s (bands at 21 k-points) to 52 s (bands at 70 k-points) on 16 vCPUs, summing to 2.1 min.", "Gaussian-process model of a hybrid's correction to the bands, 3 runs: 1 to 2 s each on 4 vCPUs (AMD EPYC), summing to 4 s.", "HSE06+SOC single point with band energies, 4 runs (32 atoms, 18 k-points, light settings): from 61 s (bands at 6 k-points) to 96 s (bands at 9 k-points) on 32 vCPUs (Intel Xeon), summing to 5.2 min.", "r²SCAN+SOC single point with band energies, 3 runs (32 atoms, 36 k-points): from 42 s (bands at 66 k-points) to 96 s (bands at 65 k-points) on 16 vCPUs (Intel Xeon), summing to 3.1 min.", "BoltzTraP2, band interpolation and Boltzmann transport, 3 runs (32 atoms, 16 bands): from 17 s (276 irreducible k-points) to 24 s (171 irreducible k-points) on 4 vCPUs (AMD EPYC), summing to 58 s.", "BoltzTraP2, band interpolation and search for valleys (32 atoms, 16 bands, 86 irreducible k-points): 3 s on 4 vCPUs (AMD EPYC).", "Together these used 4.2 vCPU-hours."]}}